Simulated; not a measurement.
{"formula": "Ta2V3Cr", "space_group": "R-3m", "property": "plasma frequency and Fermi velocity", "method": {"name": "r²SCAN", "program": "The DFT code and BoltzTraP2 26.3.1", "known_error": "In our tests on 28 metals, its plasma frequencies missed the measured ones by 13% in the median and were mostly too high, most of all in the magnets Fe and FeSn, at 1.7 and 2.6 times the measured."}, "notes": ["BoltzTraP2 interpolated the bands from 670 irreducible k-points. The sums over the Fermi surface are at 300 K, without spin–orbit coupling. The plasma frequency is Drude's, unscreened. All electrons are taken to have one mean free path λ, which isn't calculated. Correlations that make electrons heavier are left out."], "structure": {"cell": {"a": 5.021, "c": 12.039}, "sites": [["Ta", "6c", 0, 0, 0.3748], ["V", "9d", 0.5, 0, 0.5], ["Cr", "3a", 0, 0, 0]], "relaxed_in": "r²SCAN", "starting_structure": "a calculated one from the Alexandria database"}, "values": {"plasma_frequency_eV": 3.25, "rms_fermi_velocity_1e5_m_per_s": 3.93, "resistivity_times_mean_free_path_1e-16_ohm_m2": 20.7, "lowest_plasma_frequency_eV": 3.15, "highest_plasma_frequency_eV": 3.45, "resistivity_times_mean_free_path_along_best_axis_1e-16_ohm_m2": 18.5, "resistivity_times_mean_free_path_along_worst_axis_1e-16_ohm_m2": 22.0}, "ground_state": {"method": "r²SCAN", "program": "dft", "energy_above_hull_meV_per_atom": 0, "magnetic_order": "none"}, "notes_on_the_results": {"notes": ["The plasma frequency is 3.15 eV in the ab plane and 3.45 along c, with a root mean square of 3.25. On their own k-mesh, these sums have 0.38 states per eV and atom at the Fermi level.", "The resistivity times λ is 22.0 × 10⁻¹⁶ Ω m² in the ab plane and 18.5 along c, with a harmonic mean of 20.7."]}, "run_times": {"this_property": ["r²SCAN single point with band energies, 4 runs (6 atoms, 8×8×8 k-mesh): from 15 s (bands at 111 k-points) to 18 s (bands at 320 k-points) on 4 vCPUs (AMD EPYC), summing to 68 s.", "r²SCAN single point with band energies (6 atoms, 8×8×8 k-mesh, bands at 670 k-points): 10 s on 16 vCPUs (AMD EPYC).", "BoltzTraP2, band interpolation and Boltzmann transport, 3 runs (6 atoms, 6 bands): from 6 s (231 irreducible k-points) to 9 s (670 irreducible k-points) on 4 vCPUs (AMD EPYC), summing to 22 s.", "Together these used 8.7 vCPU-minutes."]}}